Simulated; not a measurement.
{"formula": "DyFe3(BO3)4", "space_group": "P3_121", "property": "orbital make-up of the electronic states", "method": {"name": "r²SCAN+U (U = 2.5 eV on Fe), with Löwdin's projections of the states", "program": "our DFT code", "known_error": "In our tests on eleven compounds of Cr to Ni, VASP's U, which acts on other orbitals than our DFT code's, gave the d states 1 to 9 points more of the valence edge, in one made the lowest empty state another band's, and moved the d states' centre up by up to 0.4 eV and the anion's p down by up to 0.6 in the five where those were compared, while another choice of orbitals often changes a share by 10 to 60% of itself."}, "notes": ["Our DFT code projects the states on free atoms' orbitals, made orthogonal by Löwdin's method, and our own script averages over energy, so counts and shares are approximate.", "A shell's centre is the mean energy of the middle 80% of its filled states, over all its element's atoms, and its marks are the means around their 10% and 90% points. Its count includes its share of the bonds, so a formally empty shell has one too.", "What a shell has below the lowest energy that is counted, as in the 2s bands of N, O and F, is left out, so its count can be short.", "Energies are from the valence-band top, and states are counted down to −12 eV. A shell may have gaps between its marks, so its centre is a mean and needn't be a level. Weight in a distant band can pull a mark far out, and the centre too.", "The U lowers the filled states of the shell that it acts on and raises the empty ones, so these figures depend on its size.", "The shares of the highest filled and the lowest empty state are means over any states that are degenerate with them. Those within 0.3 eV can differ, since a flatter band nearby can outweigh that state.", "The rest of the states lies in shells that aren't named, such as most elements' outer s, or in no orbital, as between the atoms. Most metals' empty p shells aren't projected on, so their neighbours' counts and shares take in part of that weight.", "The d shell of Dy is wide enough to take in part of the neighbours' states, so its weight in the filled states can be too high.", "The remaining notes are on the crystal's structure and ground state.", "Dy is calculated as trivalent, with its 4f electrons held in the core, so their moment and levels are left out. Its PAW file is pslibrary's, regenerated with an added f projector that was set by agreement with VASP.", "In our tests on oxides, the gap in r²SCAN with a U missed measured ones by 0.5 eV on average, and was about as often too wide as too narrow.", "r²SCAN+U can choose the wrong magnetic order, or give one to a crystal that really has none."], "values": {"filled_shells": {"Dy 5d": {"electrons_per_atom": 1.1, "centre_eV": -3.41, "lower_mark_eV": -6.3, "upper_mark_eV": -1.3}, "Fe 3d": {"electrons_per_atom": 5.6, "centre_eV": -5.83, "lower_mark_eV": -7.5, "upper_mark_eV": -2.0}, "B 2p": {"electrons_per_atom": 1.0, "centre_eV": -4.8, "lower_mark_eV": -6.8, "upper_mark_eV": -2.5}, "O 2p": {"electrons_per_atom": 5.0, "centre_eV": -3.15, "lower_mark_eV": -6.6, "upper_mark_eV": -0.7}}, "shares_within_0.3_eV_of_the_valence_band_top_percent": {"O 2p": 86, "Fe 3d": 10, "Dy 5d": 1, "the rest": 3}, "shares_within_0.3_eV_of_the_conduction_band_bottom_percent": {"Fe 3d": 92, "O 2p": 6, "B 2p": 1, "the rest": 1}, "shares_of_the_highest_filled_state_percent": {"O 2p": 87, "Fe 3d": 10, "Dy 5d": 1, "the rest": 2}, "shares_of_the_lowest_empty_state_percent": {"Fe 3d": 92, "O 2p": 4, "B 2p": 2, "Dy 5d": 1, "the rest": 2}}, "structure": {"cell": {"a": 9.523, "c": 7.568}, "sites": [["Dy", "3a", 0.336, 0, "1/3"], ["Fe", "3a", 0.8833, 0, "1/3"], ["Fe", "6c", 0.2102, 0.6629, 0.9861], ["B", "3b", 0.3317, 0, "5/6"], ["B", "3b", 0.7786, 0, "5/6"], ["B", "6c", 0.1282, 0.6784, 0.4818], ["O", "3b", 0.1877, 0, "5/6"], ["O", "3b", 0.9224, 0, "5/6"], ["O", "6c", 0.0038, 0.5301, 0.8531], ["O", "6c", 0.1234, 0.818, 0.5105], ["O", "6c", 0.1453, 0.4747, 0.1556], ["O", "6c", 0.1474, 0.7856, 0.1468], ["O", "6c", 0.2809, 0.7009, 0.4515]], "relaxed_in": "r²SCAN+U (U = 2.5 eV on Fe)", "starting_structure": "a calculated one from the Materials Project"}, "ground_state": {"method": "r²SCAN+U", "program": "our DFT code", "energy_above_hull_meV_per_atom": 19, "magnetic_order_without_4f_moments": "antiferromagnetic"}, "run_times": {"this_property": ["Our DFT code, r²SCAN+U single point with density of states (120 atoms, 3×3×3 k-mesh, 196-point k-mesh for the density of states, spin-polarised): 20 min on 16 vCPUs (AMD EPYC)."]}}